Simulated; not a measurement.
{"formula": "Cs3Ca2PaTe6", "space_group": "C2/m", "property": "effective masses", "method": {"name": "r²SCAN+rVV10 without spin–orbit coupling or phonons, as the bare bands' conductivity masses, averaged over each edge's carriers at 300 K", "program": "The DFT code and BoltzTraP2 26.3.1"}, "notes": ["A carrier's mass is the harmonic mean over directions.", "The distance to the next band is the least at one k-point, among the states within 0.1 eV of the edge.", "A density-of-states mass gives the effective density of states at 300 K, and can lie under the conductivity mass where a band isn't parabolic.", "Values are capped at 50 mₑ. A heavier mass is only rough, and the interpolation's noise can make it far too light.", "In reality an actinide's 5f bands are much changed by spin–orbit coupling and by correlation, which are left out, so the figures for any edge that is made of them are only a rough guide.", "Coordinates of k are in the reciprocal axes of the conventional cell.", "The remaining notes are on the crystal's structure and ground state.", "Few compounds of Pa have been made, so a missing competing phase is likelier than usual.", "The gap in r²SCAN+rVV10 is typically 20 to 30% too narrow, by our tests.", "With spin–orbit coupling a gap in r²SCAN+rVV10 is usually too narrow, so it needn't be nearer the real one than the gap without."], "caution": "Some of these results are doubtful; see the notes after them.", "structure": {"cell": {"a": 7.929, "b": 13.712, "c": 9.206, "beta": 106.54}, "sites": [["Cs", "2a", 0, 0, 0], ["Cs", "4g", 0, 0.3256, 0], ["Ca", "4h", 0, 0.1656, 0.5], ["Pa", "2d", 0, 0.5, 0.5], ["Te", "4i", 0.2499, 0, 0.6952], ["Te", "8j", 0.2217, 0.3417, 0.691]], "relaxed_in": "r²SCAN+rVV10", "starting_structure": "a calculated one from the Alexandria database"}, "values": {"electron_mass_mₑ": "over 50", "electron_masses_by_direction_mₑ": {"along b": "over 50", "at 3° from a": "over 50", "at 3° from the normal to the ab plane": "over 50"}, "electron_density_of_states_mass_mₑ": 23, "effective_density_of_conduction_states_at_300_K_per_cm3": 2.8e+21, "conduction_bottom_at": "zone-boundary point k = (0, 1, 0.5)", "distance_to_the_next_conduction_band_eV": 0.13, "hole_mass_mₑ": 2.3, "hole_masses_by_direction_mₑ": {"at 3° from the normal to the bc plane": 1.9, "along b": 2.0, "at 3° from c": 3.6}, "hole_density_of_states_mass_mₑ": 4.5, "effective_density_of_valence_states_at_300_K_per_cm3": 2.4e+20, "valence_top_at": "Γ", "distance_to_the_next_valence_band_eV": 0.0}, "ground_state": {"method": "r²SCAN+rVV10", "program": "dft", "energy_above_hull_meV_per_atom": 0, "magnetic_order": "none"}, "notes_on_the_results": {"notes": ["Electrons, whose edge lies at the zone-boundary point k = (0, 1, 0.5): 180 mₑ along b, 200 at 3° from a and 1000 at 3° from the normal to the ab plane, with a harmonic mean of 260. Their density-of-states mass, with all bands and valleys, is 23.1 mₑ. At the edge's own wavevector, the next band lies 0.21 eV higher. Among the states within 0.1 eV of the edge, that vertical distance falls to about 0.13 eV.", "HSE06 puts the conduction bottom at zone-boundary point k = (0, 0, 0.5), so the electrons' masses may differ from these."], "on_the_method": {"known_error": "We have no test on bands as narrow as its electrons', whose masses depend strongly on the functional, and whose real carriers often hop as small polarons."}}, "run_times": {"this_property": ["r²SCAN+rVV10 single point with band energies, 6 runs (12 atoms, 3×3×3 k-mesh): from 14 s (bands at 255 k-points) to 43 s (bands at 320 k-points) on 16 vCPUs, summing to 2.2 min.", "BoltzTraP2, band interpolation and Boltzmann transport (12 atoms, 13 bands, 657 irreducible k-points): 27 s on 4 vCPUs (AMD EPYC).", "Together these used 37 vCPU-minutes."]}}